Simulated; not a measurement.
{"formula": "La5ZnGa2", "space_group": "I4/mcm", "property": "plasma frequency and Fermi velocity", "method": {"name": "r²SCAN", "program": "The DFT code and BoltzTraP2 26.3.1", "known_error": "In our tests on 28 metals, its plasma frequencies missed the measured ones by 13% in the median and were mostly too high, most of all in the magnets Fe and FeSn, at 1.7 and 2.6 times the measured."}, "notes": ["BoltzTraP2 interpolated the bands from 301 irreducible k-points. The sums over the Fermi surface are at 300 K, without spin–orbit coupling. The plasma frequency is Drude's, unscreened. All electrons are taken to have one mean free path λ, which isn't calculated. Correlations that make electrons heavier are left out.", "These are the figures of the magnetic order that is given, and can change much with that order."], "caution": "The crystal's structure or ground state is in some doubt; see the notes after the results.", "values": {"plasma_frequency_eV": 2.06, "rms_fermi_velocity_1e5_m_per_s": 2.34, "resistivity_times_mean_free_path_1e-16_ohm_m2": 30.7, "lowest_plasma_frequency_eV": 1.58, "highest_plasma_frequency_eV": 2.25, "resistivity_times_mean_free_path_along_best_axis_1e-16_ohm_m2": 26.2, "resistivity_times_mean_free_path_along_worst_axis_1e-16_ohm_m2": 46.5, "spin_polarisation_of_current_percent": 9}, "structure": {"cell": {"a": 7.974, "c": 15.076}, "sites": [["La", "4c", 0, 0, 0], ["La", "16l", 0.1765, 0.6765, 0.1502], ["Zn", "4a", 0, 0, 0.25], ["Ga", "8h", 0.3863, 0.8863, 0]], "relaxed_in": "r²SCAN", "starting_structure": "a calculated one from the Alexandria database"}, "ground_state": {"method": "r²SCAN", "program": "dft", "energy_above_hull_meV_per_atom": 41, "magnetic_order": "ferromagnetic", "kind_of_order_is_decided_in_this_method": false}, "notes_on_the_results": {"notes": ["The plasma frequency is 2.25 eV in the ab plane and 1.58 along c, with a root mean square of 2.06.", "The resistivity times λ is 26.2 × 10⁻¹⁶ Ω m² in the ab plane and 46.5 along c, with a harmonic mean of 30.7.", "The mean plasma frequency is 1.52 eV for the majority spin and 1.39 eV for the minority spin, which add in squares. In these sums the two spins have 0.48 and 0.40 states per eV and atom, with root-mean-square velocities of 2.35 and 2.34 × 10⁵ m/s. With one relaxation time, the current's spin polarisation is 9%, in favour of the majority spin.", "The remaining notes are on the crystal's structure and ground state.", "Started from a learned potential's guess instead, DFT relaxes the crystal into another form, with space group I4/mcm and 29.32 Å³ per atom, which is 22 meV per atom lower, and which the energy above the hull doesn't count.", "DFT often gives a metal weak moments that the real one lacks, so this one's may not be real."]}, "run_times": {"this_property": ["r²SCAN single point with band energies, 7 runs (16 atoms, 200 k-points, spin-polarised): from 41 s (bands at 20 k-points) to 3.0 min (bands at 320 k-points) on 16 vCPUs (AMD EPYC), summing to 14 min.", "BoltzTraP2, band interpolation and Boltzmann transport, 4 runs (16 atoms): from 4 s (23 bands, 50 irreducible k-points) to 8 s (23 bands, 301 irreducible k-points) on 4 vCPUs (AMD EPYC), summing to 22 s.", "Together these used 3.7 vCPU-hours."]}}